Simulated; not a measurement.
{"formula": "CaBiO3", "space_group": "P2_1/c", "property": "elastic stiffness", "method": {"name": "r²SCAN, from the stresses under strains of about 1% with the atoms relaxed, at 0 K", "program": "dft", "known_error": "In our tests of r²SCAN on semiconductors and insulators without moments, the bulk modulus was typically 6% from the measured one (167 crystals), and the shear modulus 4%, mostly too high (57)."}, "notes": ["The constants are the independent ones, in Voigt's notation, with x along a and y in the plane of a and b.", "The first three moduli are a polycrystal's, as Hill's means of Reuss's and Voigt's bounds, and they give the sound speeds and the Debye temperature. The hydrostatic bulk modulus is a single crystal's, in the limit of zero pressure. The minimum conductivity is Cahill's estimate of what vibrations alone would carry in the same solid fully disordered, at high temperature, and isn't the crystal's.", "An elastically stable crystal can still have unstable vibrations.", "The values leave out spin–orbit coupling.", "The remaining notes are on the crystal's structure and ground state.", "With spin–orbit coupling a gap in r²SCAN is usually too narrow, so it needn't be nearer the real one than the gap without."], "values": {"bulk_modulus_GPa": 124, "shear_modulus_GPa": 55.5, "young_modulus_GPa": 145, "poisson_ratio": 0.31, "elastically_stable": true, "elastic_constants_GPa": {"C11": 195, "C12": 97.8, "C13": 73.5, "C22": 237, "C23": 77.0, "C33": 194, "C44": 56.2, "C55": 42.0, "C66": 63.2, "C15": -5.3, "C25": -16.2, "C35": 15.3, "C46": -2.7}, "density_g_per_cm3": 6.87, "hydrostatic_bulk_modulus_GPa": 123, "bulk_modulus_bounds_GPa": [123, 125], "shear_modulus_bounds_GPa": [53.5, 57.5], "universal_anisotropy_index": 0.39, "bulk_over_shear_modulus": 2.23, "young_moduli_along_x_y_z_GPa": [144, 170, 148], "linear_compressibilities_along_x_y_z_per_TPa": [2.9, 1.95, 3.28], "longitudinal_sound_speed_km_per_s": 5.37, "transverse_sound_speed_km_per_s": 2.84, "mean_sound_speed_km_per_s": 3.18, "debye_temperature_K": 389, "minimum_lattice_thermal_conductivity_W_per_m_K": 1.0}, "structure": {"cell": {"a": 5.744, "b": 6.015, "c": 10.08, "beta": 124.4}, "sites": [["Ca", "4e", 0.2279, 0.0565, 0.7443], ["Bi", "2a", 0, 0, 0], ["Bi", "2d", 0.5, 0, 0.5], ["O", "4e", 0.1396, 0.1805, 0.4396], ["O", "4e", 0.2457, 0.7087, 0.4212], ["O", "4e", 0.397, 0.0693, 0.265]], "relaxed_in": "r²SCAN", "starting_structure": "a calculated one from the Materials Project"}, "ground_state": {"method": "r²SCAN", "program": "dft", "energy_above_hull_meV_per_atom": 20, "magnetic_order": "none"}, "notes_on_the_results": {"notes": ["The remaining notes are on the crystal's structure and ground state.", "The crystal lies 20 meV per atom above another structure of this formula, one from OQMD in space group R3.", "At its size, the gap in r²SCAN is typically 20 to 40% too narrow, by our tests, and can be under half the real one."]}, "run_times": {"this_property": ["r²SCAN relaxation in a fixed cell for the elastic constants, 9 runs (20 atoms, 72 k-points): from 16 s (5 steps) to 31 s (7 steps) on 16 vCPUs (AMD EPYC), summing to 3.4 min."]}}